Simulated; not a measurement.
{"material": "amorphous B₄₅C₃₇H₁₈ at 2.397 g/cm³", "family": "covalent amorphous films", "design": {"base": "B", "second": "H", "second_percent": 18, "third": "C", "third_percent": 37, "fourth": null, "fourth_percent": 0, "packing": 93}, "nominal_atomic_percent": {"B": 45.0, "C": 37.0, "H": 18.0}, "method": "Learned potentials (NEPs) cooled 6 melts of about 111 atoms (starting temperature 3600 to 3900 K) at 130 to 530 K/ps, at the design's density. Of several coolings of each, the amorphous one of lowest energy was annealed by the learned potential PET-MAD. The amorphous ones were 6 from NEP89. r²SCAN+rVV10 then relaxed each glass's atoms at 0 K. Springs hindered gas molecules from forming while it was hot, and where there is Si they also hinder any O from bonding to C or H. The density is an input. So fast a quench leaves far more dangling bonds than a real film has, and the composition may really crystallise or unmix. VASP then calculated the cells in r²SCAN+rVV10 at one k-point, without spin. A cell counts as relaxed if no force is over 0.15 eV/Å. A learned potential proposes how the ions follow a strain or a field, and directions in which it slides are pinned. That can leave one cell's modulus a fifth too high. The moduli are Voigt's averages, an upper bound. Neighbours are counted within 0.4 Å of the sum of their covalent radii but not across four-membered rings, and their means are over the atoms other than hydrogen. The mean bond length averages each kind of bond's median, and leaves out bonds to hydrogen. The formation energy is from the elements' crystals and molecules, whose runs had their own cutoff and k-meshes, with no correction. The electrons' responses are plain r²SCAN's. The spectrum is of independent electrons on a finer mesh, with the empty bands raised by HSE06's shift. The index is at 633 nm, from ε∞ in a finite field, with that spectrum's dispersion. A defect's absorption can pull a cell's index below √ε∞.", "check_against_measurements": {"summary": "Against measurements on deposited films, at their measured densities, this method's mean error, and its root-mean-square error in a change, were: Young's modulus 15% high and 31% (9 cases, and 4 with no value); index 31% high and 76% (10 cases, and 7 with no value); dielectric constant κ 4% low and 23% (13 cases, and 1 with no value). Over amorphous materials of all sorts, they were 1% high and 2% for 50 bond lengths, and 1% high and 13% for 53 coordination numbers. The index did no better than predicting no change. No formation energy or thermal conductivity was compared.", "properties": {"Young's modulus": {"bar": "missed, with an error in a change of 31%, against a bar of 22% and 143% for predicting no change", "least_change_taken_as_resolved": "37%"}, "dielectric constant κ": {"bar": "missed, with an error in a change of 23%, against a bar of 15% and 40% for predicting no change", "least_change_taken_as_resolved": "27%"}, "mean bond length": {"bar": "missed, with an error in a change of 2.7% among films, against a bar of 2% and 22% for predicting no change", "least_change_taken_as_resolved": "4%"}, "mean coordination number": {"bar": "missed, with an error in a change of 13% (15% among films), against a bar of 10% and 69% for predicting no change", "least_change_taken_as_resolved": "17%"}}, "failed": {"refractive index": "an error in a change of 76%, against a bar of 3.5% and 18% for predicting no change"}}, "density_g_per_cm3": {"mean": 2.397, "standard_error": 0.0, "cells": 6}, "youngs_modulus_gpa": {"mean": 325.014, "standard_error": 5.494, "cells": 6}, "mean_coordination": {"mean": 4.475, "standard_error": 0.057, "cells": 6}, "mean_bond_length_angstrom": {"mean": 1.645, "standard_error": 0.005, "cells": 6}, "formation_energy_ev_per_atom": {"mean": 0.306, "standard_error": 0.006, "cells": 6}, "pressure_gpa": {"mean": 10.749, "standard_error": 1.036, "cells": 6}, "reuss_lower_bound_on_youngs_modulus_gpa": 313.723, "neighbours": {"B": {"B": {"number": 2.587, "median_distance_angstrom": 1.789}, "C": {"number": 2.067, "median_distance_angstrom": 1.585}, "H": {"number": 0.157, "median_distance_angstrom": 1.295}}, "C": {"B": {"number": 2.51, "median_distance_angstrom": 1.585}, "C": {"number": 1.198, "median_distance_angstrom": 1.518}, "H": {"number": 0.36, "median_distance_angstrom": 1.091}}, "H": {"B": {"number": 0.392, "median_distance_angstrom": 1.295}, "C": {"number": 0.742, "median_distance_angstrom": 1.091}}}, "notes_on_the_results": {"remarks": ["Cell 1 gave no response to a field. Its ε∞ was very uneven or far too large, as a level in the gap can make it, and is left out.", "Cell 2 gave no response to a field. Its ε∞ was very uneven or far too large, as a level in the gap can make it, and is left out.", "Cell 4 gave no response to a field. Its ε∞ was very uneven or far too large, as a level in the gap can make it, and is left out.", "HSE06's highest filled and lowest empty levels at Γ, which may be a defect's, lie 0.83, 0.69, 1.10, 0.50 eV apart in the cells. It puts the six levels on each side of the gap 0.59 eV further apart, on average, than r²SCAN does."]}, "run_times": ["melt and quenches on learned NEPs in LAMMPS, and an anneal on PET-MAD-S 1.6, 6 runs (111 to 112 atoms): 4,381 to 4,760 s each on 4 vCPUs (Intel Xeon).", "r²SCAN+rVV10 relaxation in VASP, 6 runs (111 to 112 atoms): 315 to 632 s each on 16 vCPUs (AMD EPYC, Intel Xeon).", "r²SCAN response to a field in VASP, 4 runs (111 atoms): 492 to 1,053 s each on 16 vCPUs (AMD EPYC, Intel Xeon).", "r²SCAN+rVV10 force constants in VASP, 4 runs (111 atoms): 331 to 637 s each on 16 vCPUs (AMD EPYC, Intel Xeon).", "r²SCAN+rVV10 elastic constants in VASP, 6 runs (111 to 112 atoms): 512 to 1,075 s each on 16 vCPUs (AMD EPYC, Intel Xeon).", "HSE06 levels in VASP, 4 runs (111 atoms): 40 to 73 s each on 16 vCPUs (AMD EPYC, Intel Xeon).", "r²SCAN optical spectrum in VASP, 4 runs (111 atoms): 165 to 195 s each on 16 vCPUs (AMD EPYC, Intel Xeon)."]}